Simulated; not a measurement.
{"formula": "HfNbMo", "space_group": "I4mm", "property": "relaxed structure and formation energy", "method": {"name": "r²SCAN", "program": "dft", "known_error": "On alloys and other crystals with few anions or none in our tests, it missed measured formation enthalpies by 0.05 eV per atom and volumes by 1.5% on average. Its competing phases and elements may have used any of our builds. Put on one zero, their energies agreed within 0.13 meV per atom in nine of ten, but about one magnetic run in fifty ended in another state."}, "notes": ["A learned potential took the relaxation's first steps, and DFT finished it. No distortion of lower symmetry was looked for, except any that an order of spins or orbitals brings, so the crystal may be unstable against one.", "The values with spin–orbit coupling rest on a further run, with no atom moved. All the others leave it out.", "The hull is built from a list of measured and predicted phases of these elements, in the same method. Most of those were relaxed by a learned potential and then loosely by DFT, which in a few left the potential's cell as it was.", "In our tests the cohesive energies of 22 transition metals missed by 0.4 eV per atom on average, and a compound carries its elements' errors in proportion.", "The states at the Fermi level are averaged over about 0.1 eV.", "The formation energy is relative to hcp Hf, bcc Nb and bcc Mo."], "caution": "Some of these results are doubtful; see the notes after them.", "values": {"formation_energy_eV_per_atom": -0.05, "energy_above_hull_meV_per_atom": 47, "cohesive_energy_eV_per_atom": 6.19, "band_gap_eV": 0.0, "states_at_fermi_level_per_eV_per_atom": 1.26, "unenhanced_sommerfeld_coefficient_mJ_per_K2_per_mol_of_atoms": 2.96, "density_g_per_cm3": 11.09, "volume_Å3_per_atom": 18.33, "magnetic_order": "none", "formation_energy_with_spin_orbit_eV_per_atom": -0.055, "band_gap_with_spin_orbit_eV": 0.0, "states_at_fermi_level_with_spin_orbit_per_eV_per_atom": 1.23, "dimensions_of_bonding": 3, "is_polar": true, "nearest_neighbours_Å": {"Nb–Mo": 2.72, "Hf–Mo": 2.9}, "neighbours": {"Hf": "5 Mo (4 at 2.90 and 1 at 3.35 Å), 5 Nb (4 at 3.03 and 1 at 3.14 Å) and 4 Hf at 3.29 Å", "Nb": "4 Mo at 2.72 Å, 5 Hf (4 at 3.03 and 1 at 3.14 Å) and 4 Nb at 3.29 Å", "Mo": "4 Nb at 2.72 Å, 5 Hf (4 at 2.90 and 1 at 3.35 Å) and 4 Mo at 3.29 Å"}, "lowest_mixture_of_other_formulas": [{"formula": "Nb2Mo", "space_group": "I4/mmm", "share_of_atoms": 0.4, "formation_energy_eV_per_atom": -0.1, "structure_is_from": "Alexandria"}, {"formula": "Hf2NbMo3", "space_group": "R-3m", "share_of_atoms": 0.4, "formation_energy_eV_per_atom": -0.143, "structure_is_by_analogy": true}, {"formula": "Hf", "share_of_atoms": 0.2}], "energy_above_that_mixture_meV_per_atom": 47}, "structure": {"cell": {"a": 3.29, "c": 10.165}, "sites": [["Hf", "2a", 0, 0, 0], ["Nb", "2a", 0, 0, 0.3088], ["Mo", "2a", 0, 0, 0.67]], "relaxed_in": "r²SCAN", "before_relaxation": {"source": "a calculated one from the Alexandria database", "space_group": "I4mm", "cell": {"a": 3.298, "c": 10.194}, "sites": [["Hf", "2a", 0, 0, 0], ["Nb", "2a", 0, 0, 0.3101], ["Mo", "2a", 0, 0, 0.6692]]}}, "notes_on_the_results": {"notes": ["In a separate calculation of its elastic constants at 0 K, a strain lowered the structure's energy, so it came out mechanically unstable. These values are for it undistorted.", "Another structure of this formula, one from Alexandria in space group Imma, lies 43 meV per atom below the crystal. That structure has a formation energy of −0.092 eV per atom and 18.8 Å³ per atom, and is listed with 6 atoms in its primitive cell. On its own mesh of k-points, that structure's gap is zero in r²SCAN.", "No lower state came from starting with parallel or opposed spins."]}, "run_times": {"relaxation_and_ground_state": ["The learned potential PET-MAD, first guess at the structure, which DFT may not use (3 atoms): 14 s on 4 vCPUs (AMD EPYC).", "r²SCAN single point, 13 runs: from 8 s (3 atoms, 576 k-points, light settings) to 41 s (6 atoms, 288 k-points, spin-polarised, light settings) on 4 vCPUs (Intel Xeon), summing to 3.9 min.", "r²SCAN relaxation (3 atoms, 800 k-points, 6 steps): 20 s on 4 vCPUs (Intel Xeon).", "r²SCAN relaxation (3 atoms, 4,000 k-points, 6 steps): 11 s on 16 vCPUs (AMD EPYC).", "r²SCAN single point with band energies (3 atoms, 800 k-points, bands at 348 k-points): 23 s on 4 vCPUs (Intel Xeon).", "r²SCAN single point with density of states (3 atoms, 3,087 k-points): 37 s on 4 vCPUs (Intel Xeon).", "r²SCAN+SOC single point with density of states (3 atoms, 3,087 k-points): 16 s on 16 vCPUs (AMD EPYC).", "Together these used 29 vCPU-minutes."]}}